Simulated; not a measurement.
{"formula": "Rb2Np3IrO12", "space_group": "R-3m", "property": "band gap", "method": {"name": "HSE06, without phonons or spin–orbit coupling", "program": "dft", "known_error": "We have no test on such magnets, and in our tests on four magnetic dioxides of actinides HSE06 missed the measured gap by 0.3 eV on average."}, "notes": ["The least direct gap is taken within one spin.", "HSE06 with spin–orbit coupling isn't set up here for magnets.", "Spin–orbit coupling, which is left out, splits a partly filled f shell, and may change this gap markedly.", "Coordinates of k are in the reciprocal axes of the conventional cell.", "The remaining notes are on the crystal's structure and ground state.", "A partly filled 5f shell has several states in r²SCAN, and a calculation can end in one that is up to 0.1 eV per atom above the lowest, with another gap and another ranking of the magnetic orders.", "The ground state's moments on neptunium are the spins alone, without the orbital moments that spin–orbit coupling brings. The real moments on neptunium, and their order, may be quite different, or they may vanish.", "Without a U, r²SCAN can turn an insulating oxide or halide with moments into a metal.", "The magnetic orders were compared without spin–orbit coupling, which is strong on Ir, and can change which is lowest.", "r²SCAN can give a metal moments that are too large, or that the real one lacks, and can choose the wrong order."], "caution": "Some of these results are doubtful; see the notes after them.", "values": {"band_gap_eV": 0.98, "gap_type": "indirect", "valence_top_at": "Γ", "conduction_bottom_at": "zone-boundary point k = (0, 0.5, 1)", "least_direct_gap_eV": 1.12, "least_direct_gap_at": "zone-boundary point k = (0, 0, 1.5)", "band_gap_with_spin_orbit_eV": null}, "structure": {"cell": {"a": 7.79, "c": 17.864}, "sites": [["Rb", "6c", 0, 0, 0.3688], ["Np", "9d", 0.5, 0, 0.5], ["Ir", "3a", 0, 0, 0], ["O", "18h", 0.1213, 0.8787, 0.9398], ["O", "18h", 0.1277, 0.8723, 0.1944]], "relaxed_in": "r²SCAN", "starting_structure": "a calculated one from the Alexandria database"}, "ground_state": {"method": "r²SCAN", "program": "dft", "energy_above_hull_meV_per_atom": 63, "band_gap_eV": 0.0, "band_gap_with_spin_orbit_eV": 0.0, "magnetic_order": "ferrimagnetic", "kind_of_order_is_decided_in_this_method": false}, "notes_on_the_results": {"notes": ["Both edges belong to the spin of the positive moments.", "HSE06's state is the lower of two that were found with the d or f orbitals filled differently, by 1 meV per atom.", "HSE06 can hold up moments and open a false gap in a compound of a 4d or 5d metal that is really a metal, as many ruthenates and molybdates are.", "The structure was relaxed as a metal's, since r²SCAN leaves it no gap.", "The remaining notes are on the crystal's structure and ground state.", "The magnetic order is undecided, since the lowest states are too close to rank with confidence.", "In its magnetic order, a distortion shifts atoms by up to 0.03 Å, which is averaged out in the structure that is given.", "The ground state's Fermi level lies about 0.4 eV below a gap of about 0.5 eV, with 1 hole between them for every 18 atoms. r²SCAN puts the filled 5f levels of neptunium too high and the empty ones too low, which can close a gap, and then makes its magnetic order unreliable."]}, "run_times": {"this_property": ["HSE06 single point with band energies (18 atoms, 48 k-points, bands at 6 k-points, spin-polarised): 16 min on 16 vCPUs (Intel Xeon).", "HSE06 single point with band energies (18 atoms, 48 k-points, bands at 6 k-points, spin-polarised): 5.8 min on 32 vCPUs (Intel Xeon).", "PBEsol+U single point, 5 runs (18 atoms, 2×2×2 k-mesh, spin-polarised): 34 to 56 s each on 4 vCPUs (Intel Xeon), summing to 3.6 min.", "PBEsol+U search for the lowest filling of the orbitals (18 atoms, 2×2×2 k-mesh, spin-polarised, light settings): 2.7 min on 4 vCPUs (Intel Xeon).", "Together these used 7.7 vCPU-hours."]}}